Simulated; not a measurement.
{"formula": "Sc2PtSi2", "space_group": "P4/mbm", "property": "plasma frequency and Fermi velocity", "method": {"name": "r²SCAN", "program": "The DFT code and BoltzTraP2 26.3.1", "known_error": "In our tests on 28 metals, its plasma frequencies missed the measured ones by 13% in the median and were mostly too high, most of all in the magnets Fe and FeSn, at 1.7 and 2.6 times the measured."}, "notes": ["BoltzTraP2 interpolated the bands from 315 irreducible k-points. The sums over the Fermi surface are at 300 K, without spin–orbit coupling. The plasma frequency is Drude's, unscreened. All electrons are taken to have one mean free path λ, which isn't calculated. Correlations that make electrons heavier are left out."], "values": {"plasma_frequency_eV": 2.15, "rms_fermi_velocity_1e5_m_per_s": 2.76, "resistivity_times_mean_free_path_1e-16_ohm_m2": 31.8, "lowest_plasma_frequency_eV": 1.92, "highest_plasma_frequency_eV": 2.53, "resistivity_times_mean_free_path_along_best_axis_1e-16_ohm_m2": 23.3, "resistivity_times_mean_free_path_along_worst_axis_1e-16_ohm_m2": 39.0}, "structure": {"cell": {"a": 6.282, "c": 4.24}, "sites": [["Sc", "4g", 0.1709, 0.6709, 0], ["Pt", "2b", 0, 0, 0.5], ["Si", "4h", 0.3652, 0.8652, 0.5]], "relaxed_in": "r²SCAN", "starting_structure": "a calculated one from the Open Quantum Materials Database"}, "ground_state": {"method": "r²SCAN", "program": "dft", "energy_above_hull_meV_per_atom": 2, "magnetic_order": "none"}, "notes_on_the_results": {"notes": ["The plasma frequency is 1.92 eV in the ab plane and 2.53 along c, with a root mean square of 2.15. On their own k-mesh, these sums have 0.39 states per eV and atom at the Fermi level.", "The resistivity times λ is 39.0 × 10⁻¹⁶ Ω m² in the ab plane and 23.3 along c, with a harmonic mean of 31.8."]}, "run_times": {"this_property": ["r²SCAN single point with band energies (10 atoms, 300 k-points, bands at 58 k-points): 17 s on 4 vCPUs (AMD EPYC).", "r²SCAN single point with band energies, 4 runs (10 atoms, 300 k-points): from 7 s (bands at 135 k-points) to 14 s (bands at 320 k-points) on 16 vCPUs (AMD EPYC), summing to 39 s.", "BoltzTraP2, band interpolation and Boltzmann transport, 3 runs (10 atoms, 6 bands): from 4 s (58 irreducible k-points) to 5 s (135 irreducible k-points) on 4 vCPUs (AMD EPYC), summing to 13 s.", "Together these used 12 vCPU-minutes."]}}